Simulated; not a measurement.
{"formula": "CsKPbCl4", "space_group": "I4mm", "property": "effective masses", "method": {"name": "r²SCAN+rVV10 without spin–orbit coupling or phonons, as the bare bands' conductivity masses, averaged over each edge's carriers at 300 K", "program": "The DFT code and BoltzTraP2 26.3.1", "known_error": "Without spin–orbit coupling, masses in compounds of Tl, Pb, Bi, Po or At can be far off, and in our tests on two lead chalcogenides were about four times the measured ones or more."}, "notes": ["A carrier's mass is the harmonic mean over directions.", "The distance to the next band is the least at one k-point, among the states within 0.1 eV of the edge.", "Spin–orbit coupling on its heavy atoms can change the masses markedly.", "Values are capped at 50 mₑ. A heavier mass is only rough, and the interpolation's noise can make it far too light.", "Coordinates of k are in the reciprocal axes of the conventional cell.", "The remaining notes are on the crystal's structure and ground state.", "Without spin–orbit coupling, the gap in r²SCAN+rVV10 of a halide of Tl or Pb is typically about 10% too narrow.", "With spin–orbit coupling a gap in r²SCAN+rVV10 is usually too narrow, so it needn't be nearer the real one than the gap without."], "values": {"electron_mass_mₑ": 0.47, "electron_masses_by_direction_mₑ": {"in the ab plane": 0.33, "along c": 5.3}, "electron_density_of_states_mass_mₑ": 1.1, "effective_density_of_conduction_states_at_300_K_per_cm3": 2.8e+19, "conduction_bottom_at": "zone-boundary point k = (0.5, 0.5, 0)", "distance_to_the_next_conduction_band_eV": 0.0, "hole_mass_mₑ": 0.44, "hole_masses_by_direction_mₑ": {"in the ab plane": 0.3, "along c": "over 50"}, "hole_density_of_states_mass_mₑ": 1.3, "effective_density_of_valence_states_at_300_K_per_cm3": 3.6e+19, "valence_top_at": "zone-boundary point k = (0.5, 0.5, 0)", "distance_to_the_next_valence_band_eV": 1.43}, "structure": {"cell": {"a": 5.559, "c": 16.591}, "sites": [["Cs", "2a", 0, 0, 0], ["K", "2a", 0, 0, 0.276], ["Pb", "2a", 0, 0, 0.6369], ["Cl", "2a", 0, 0, 0.4603], ["Cl", "2a", 0, 0, 0.8035], ["Cl", "4b", 0, 0.5, 0.1507]], "relaxed_in": "r²SCAN+rVV10", "starting_structure": "a calculated one from the Alexandria database"}, "ground_state": {"method": "r²SCAN+rVV10", "program": "dft", "energy_above_hull_meV_per_atom": 83, "magnetic_order": "none"}, "notes_on_the_results": {"notes": ["Holes, whose edge lies at the zone-boundary point k = (0.5, 0.5, 0): 0.30 mₑ in the ab plane and 4700 along c, with a harmonic mean of 0.44. Their density-of-states mass, with all bands and valleys, is 1.28 mₑ. At the edge's own wavevector, the next band lies 1.52 eV lower. Among the states within 0.1 eV of the edge, that vertical distance falls to about 1.43 eV."]}, "run_times": {"this_property": ["r²SCAN+rVV10 single point with band energies, 2 runs (7 atoms, 32 k-points): 10 s (bands at 1 k-point) and 18 s (bands at 30 k-points) on 4 vCPUs (Intel Xeon).", "r²SCAN+rVV10 single point with band energies, 5 runs (7 atoms, 32 k-points): from 10 s to 25 s (both of those: bands at 320 k-points) on 16 vCPUs, summing to 83 s.", "BoltzTraP2, band interpolation and Boltzmann transport (7 atoms, 3 bands, 617 irreducible k-points): 16 s on 4 vCPUs (AMD EPYC).", "Together these used 25 vCPU-minutes."]}}